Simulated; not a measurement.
{"series": "Capture at the levels of C_N–C_N in wurtzite AlN", "what_changes": "the charge", "about": "These values are gathered from the members' own records, and the series may have further members that aren't given here. A pair of members is compared in the methods that have both. The methods disagree on it if two put it in opposite orders, each by more than any stated margin, and it's otherwise too close to tell if one is within that margin. Signs are counted likewise. A percentage is null where the mean size is within the margin. Agreement between methods doesn't show that they're right.", "quantities": [{"quantity": "the level above the valence band, in eV", "methods_and_checks": ["DFT, in supercells of 120 to 224 sites, with the screened hybrid HSE06, r²SCAN with 1/ε∞ of exact exchange (DD-r²SCAN), the middle-range hybrid HISS and plain r²SCAN. Each has its own band edges and its own curves, along the line between the two charges' minima. A small v is a vacancy. HSE06's levels passed their lab check, missing 55 measured ones, mostly in Si, Ge and GaN, by 0.13 eV on average (10% of the gap), while HISS's and r²SCAN's failed it. HSE06's differences within a host missed by 0.14 eV, nearly their own mean size, its only three in oxides were about 0.4 eV too shallow, and no gate oxide or silicon nitride was checked."], "members": [{"member": "(+1/0)", "note": "+1 is never the stable charge. Its own record has further notes.", "HSE06": 1.38, "DD-r²SCAN": 1.84, "HISS": 1.88, "r²SCAN": 0.67}, {"member": "(0/-1)", "note": "Its own record has further notes.", "HSE06": 1.78, "DD-r²SCAN": 2.15, "HISS": 2.13, "r²SCAN": 1.21}, {"member": "(-1/-2)", "note": "Its own record has further notes.", "HSE06": 2.74, "DD-r²SCAN": 3.27, "HISS": 3.18, "r²SCAN": 2.29}], "agreement": {"margin": 0.03, "all methods": {"on_each_member's_sign": {"agree": 3, "disagree": 0}, "on_each_pair's_order": {"agree": 3, "disagree": 0}}, "DD-r²SCAN against HSE06": {"on_each_member's_sign": {"agree": 3, "disagree": 0}, "on_each_pair's_order": {"agree": 3, "disagree": 0}, "mean_difference": 0.453, "mean_absolute_difference_as_percent_of_the_mean_size": 23.1, "mean_absolute_difference_in_changes_between_members_as_percent_of_their_mean_size": 11.8}, "HISS against HSE06": {"on_each_member's_sign": {"agree": 3, "disagree": 0}, "on_each_pair's_order": {"agree": 3, "disagree": 0}, "mean_difference": 0.43, "mean_absolute_difference_as_percent_of_the_mean_size": 21.9, "mean_absolute_difference_in_changes_between_members_as_percent_of_their_mean_size": 11.0}, "r²SCAN against HSE06": {"on_each_member's_sign": {"agree": 3, "disagree": 0}, "on_each_pair's_order": {"agree": 3, "disagree": 0}, "mean_difference": -0.577, "mean_absolute_difference_as_percent_of_the_mean_size": 29.3, "mean_absolute_difference_in_changes_between_members_as_percent_of_their_mean_size": 19.1}}}, {"quantity": "the mean of the two charges' relaxation energies, in eV", "methods_and_checks": ["DFT, in supercells of 120 to 224 sites, with the screened hybrid HSE06, r²SCAN with 1/ε∞ of exact exchange (DD-r²SCAN), the middle-range hybrid HISS and plain r²SCAN. Each has its own band edges and its own curves, along the line between the two charges' minima. A small v is a vacancy. These missed their lab check: 20 in HSE06, mostly in GaN, were too large by 0.17 eV on average (53% of their mean), as an offset and not a factor, though changes within a host were good to 28%."], "members": [{"member": "(+1/0)", "note": "+1 is never the stable charge. Its own record has further notes. r²SCAN's rests on an extended curve.", "HSE06": 1.34, "DD-r²SCAN": 1.39, "HISS": 1.42}, {"member": "(0/-1)", "note": "Its own record has further notes.", "HSE06": 1.12, "DD-r²SCAN": 1.14, "HISS": 1.3, "r²SCAN": 0.84}, {"member": "(-1/-2)", "note": "Its own record has further notes.", "HSE06": 0.73, "DD-r²SCAN": 0.76, "HISS": 0.78, "r²SCAN": 0.69}]}, {"quantity": "the classical barrier to capturing an electron, in eV, where the level is in the gap and the curves give one under 2.5", "methods_and_checks": ["DFT, in supercells of 120 to 224 sites, with the screened hybrid HSE06, r²SCAN with 1/ε∞ of exact exchange (DD-r²SCAN), the middle-range hybrid HISS and plain r²SCAN. Each has its own band edges and its own curves, along the line between the two charges' minima. A small v is a vacancy. These missed their lab check: half of 16 in HSE06 were 0.12 to 2.3 eV where the measured activation energy is under 0.09, so a high one doesn't show that the real capture is slow."], "members": [{"member": "(+1/0)", "note": "+1 is never the stable charge. Its own record has further notes. HSE06's is over 2.5."}, {"member": "(0/-1)", "note": "Its own record has further notes. DD-r²SCAN's, HISS's and r²SCAN's rest on an extended curve."}, {"member": "(-1/-2)", "note": "Its own record has further notes."}]}, {"quantity": "the classical barrier to capturing a hole, in eV, where the level is in the gap and the curves give one under 2.5", "methods_and_checks": ["DFT, in supercells of 120 to 224 sites, with the screened hybrid HSE06, r²SCAN with 1/ε∞ of exact exchange (DD-r²SCAN), the middle-range hybrid HISS and plain r²SCAN. Each has its own band edges and its own curves, along the line between the two charges' minima. A small v is a vacancy. These missed their lab check: half of 16 in HSE06 were 0.12 to 2.3 eV where the measured activation energy is under 0.09, so a high one doesn't show that the real capture is slow."], "members": [{"member": "(+1/0)", "note": "+1 is never the stable charge. Its own record has further notes. r²SCAN's rests on an extended curve.", "HSE06": 0.01, "r²SCAN": 0.07}, {"member": "(0/-1)", "note": "Its own record has further notes."}, {"member": "(-1/-2)", "note": "Its own record has further notes. HSE06's, HISS's and r²SCAN's rest on an extended curve."}]}]}